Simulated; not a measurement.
{"formula": "Na2BiIO6", "space_group": "P2_1/c", "property": "refractive index and optical absorption", "method": {"name": "r²SCAN by independent particles, moved to HSE06's gap, without excitons, local fields, phonons or spin–orbit coupling", "program": "dft", "known_error": "In our tests on 54 crystals with direct gaps over 1.2 eV, it missed the refractive index measured below the gap by 3% on average, while Abbe numbers were about a quarter too high, and absorption near the edge was often only half the measured."}, "notes": ["If p, d or f levels of Bi and I form a band edge, spin–orbit coupling mixes them, which can shrink the spread between polarisations.", "The onsets share the error of HSE06's gap. In our tests on 56 compounds of Tl, Pb or Bi, HSE06 without spin–orbit coupling missed the measured gap by 0.5 eV on average, and was usually too wide.", "Coordinates of k are in the reciprocal axes of the conventional cell.", "The remaining notes are on the crystal's structure and ground state.", "With spin–orbit coupling a gap in r²SCAN is usually too narrow, so it needn't be nearer the real one than the gap without."], "caution": "Some of these results are doubtful; see the notes after them.", "values": {"refractive_index_at_long_wavelengths": 2.08, "electronic_permittivity": 4.32, "refractive_index_at_589_nm": 2.17, "refractive_index_at_589_nm_by_polarisation": {"at 21° from a": 2.16, "at 56° from c": 2.17, "along b": 2.18}, "birefringence_at_long_wavelengths": 0.019, "birefringence_at_589_nm": 0.024, "abbe_number": 14, "onset_of_direct_absorption_at_1_per_μm_eV": 3.48, "onset_above_band_gap_eV": 0.65, "onset_of_direct_absorption_at_10_per_μm_eV": 3.59, "direct_absorption_at_589_nm_per_μm": 0, "efficiency_of_an_ideal_solar_cell_0.5_μm_thick_by_direct_absorption_percent": 1.1}, "structure": {"cell": {"a": 5.617, "b": 5.78, "c": 9.814, "beta": 124.91}, "sites": [["Na", "4e", 0.2575, 0.0465, 0.7461], ["Bi", "2a", 0, 0, 0], ["I", "2d", 0.5, 0, 0.5], ["O", "4e", 0.1725, 0.0479, 0.2798], ["O", "4e", 0.2734, 0.6745, 0.0487], ["O", "4e", 0.4014, 0.2291, 0.0653]], "relaxed_in": "r²SCAN", "starting_structure": "a calculated one from the Alexandria database"}, "ground_state": {"method": "r²SCAN", "program": "dft", "energy_above_hull_meV_per_atom": 0, "magnetic_order": "none"}, "notes_on_the_results": {"notes": ["Every transition is moved up by 0.81 eV, which makes the least direct gap 3.48 eV, as in HSE06. The band gap in HSE06 is 2.83 eV, and without phonons nothing is absorbed between the two.", "The transition across r²SCAN's least direct gap, at the zone-boundary point k = (0.5, 0, −1), is allowed: its Kane energy 2|p|²/m is 1.08 eV, as a mean over polarisations.", "Some polarisation reaches 1 per μm at 3.48 eV, and at 3.56 eV all of them do, a spread of 0.08 eV. The first polarisation lies at 9° from a and the last at 49° from c, 84° apart.", "Up to 10 eV, the mean ε₂, smoothed by 0.1 eV, has peaks of 4.6 at 3.9 eV, 4.2 at 5.8 eV and 4.3 at 8.2 eV.", "Sunlight (AM1.5G) offers 2.9 mA/cm² above the band gap of 2.83 eV, of which a film 500 nm thick on a mirror, with no reflection at its front, absorbs 0.5 by direct transitions. With only the radiative loss of a perfect absorber with that gap, a film's efficiency would be 1.1%. With so indirect a gap a real film also absorbs with a phonon's help, as silicon does, and could be far more efficient.", "Spin–orbit coupling, which is left out, narrows the least direct gap by 0.29 eV, and may move the onsets by as much. A solar cell's efficiency could be far from this one.", "The remaining notes are on the crystal's structure and ground state.", "Without spin–orbit coupling, a wide gap in r²SCAN of an oxide of Bi is typically within about 10% of the measured edge of absorption."]}, "run_times": {"this_property": ["HSE06 single point with band energies (20 atoms, 36 k-points, bands at 7 k-points): 34 s on 16 vCPUs (Intel Xeon).", "r²SCAN single point with independent-particle optics (20 atoms, 72 k-points, 36-point k-mesh for the optics, 144 bands, k·p interpolation between the k-points): 77 s on 4 vCPUs (Intel Xeon).", "r²SCAN single point with independent-particle optics (20 atoms, 72 k-points, 1 k-point for the optics, 31 empty bands): 65 s on 4 vCPUs (Intel Xeon).", "Together these used 19 vCPU-minutes."]}}